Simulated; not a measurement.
{"formula": "CsLiCeBr6", "space_group": "P-31c", "property": "spin–orbit splittings at the band edges", "method": {"name": "r²SCAN with spin–orbit coupling", "program": "dft", "known_error": "In our tests on 11 semiconductors with no atom heavier than tellurium, r²SCAN's split-off energies were typically 5% under the measured ones (in Carrier and Wei, arXiv:cond-mat/0403409), while its gaps are usually too narrow, and its spin splittings have had only one test against measurement (Sakano et al., arXiv:1205.3005)."}, "notes": ["The bands, and so the gap, were made self-consistent with spin–orbit coupling, with no atom moved.", "The crystal has an inversion, which with time reversal keeps every level twofold, so no band's spins are split.", "The remaining notes are on the crystal's structure and ground state.", "r²SCAN leaves the 4f electron of trivalent Ce at the Fermi level, which can make an insulator a metal. A partly filled 4f shell has several states in r²SCAN, and a calculation can end in one that is up to 0.1 eV per atom above the lowest.", "The gap of a halide in r²SCAN+rVV10 is typically 25 to 35% too narrow, by our tests."], "caution": "The crystal's structure or ground state is in some doubt; see the notes after the results.", "values": {"r²SCAN_gap_without_the_coupling_eV": 1.5, "r²SCAN_gap_with_the_coupling_eV": 1.38, "valence_top_at": "Γ", "conduction_bottom_at": "Γ", "valence_spin_splitting_meV": 0, "valence_spin_splitting_coefficient_α_eV_Å": 0, "conduction_spin_splitting_meV": 0, "conduction_spin_splitting_coefficient_α_eV_Å": 0}, "structure": {"cell": {"a": 7.051, "c": 16.289}, "sites": [["Cs", "2b", 0, 0, 0], ["Li", "2c", "1/3", "2/3", 0.25], ["Ce", "2d", "2/3", "1/3", 0.25], ["Br", "12i", 0.0054, 0.3666, 0.1519]], "relaxed_in": "r²SCAN+rVV10", "starting_structure": "a calculated one from the Alexandria database"}, "ground_state": {"method": "r²SCAN+rVV10", "program": "dft", "energy_above_hull_meV_per_atom": 52, "magnetic_order": "none"}, "notes_on_the_results": {"notes": ["Without the coupling, neither edge is a threefold level that lies clear of the other bands, so no split-off energy is given.", "The remaining notes are on the crystal's structure and ground state.", "Its Ce comes out tetravalent, with no moment, which is doubtful in a compound without N, O, F or Cl: in our tests Ce was trivalent in all 30 such compounds that had a gap and a measured structure, though most of their formulas ask for that. So the real crystal, if it exists, may have moments on Ce, and then a narrower gap or none, whatever the method's usual error."]}, "run_times": {"this_property": ["r²SCAN single point, 2 runs (18 atoms): 12 s (32 k-points) and 16 s (75 k-points) on 4 vCPUs (AMD EPYC).", "r²SCAN single point with band energies (18 atoms, 32 k-points, bands at 29 k-points): 31 s on 16 vCPUs (Intel Xeon).", "r²SCAN single point with band energies (18 atoms, 32 k-points, bands at 9 k-points): 20 s on 4 vCPUs (Intel Xeon).", "r²SCAN+SOC single point with band energies (18 atoms, 32 k-points, with a search for the band edges over many further k-points): 25 s on 16 vCPUs (Intel Xeon).", "Together these used 18 vCPU-minutes."]}}